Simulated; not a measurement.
{"material": "amorphous SiO₂/largely crystalline HfO₂ with an oxide layer of Al, at 10.9×10¹⁴ cations/cm²", "family": "thinner and thicker dipole layers between amorphous silica and largely crystalline hafnia", "design": {"dopant": "Al", "codopant": null, "share": 50, "cations": 12}, "added_cations_1e14_per_cm2": {"Al": 10.88}, "method": "Learned potentials made this structure. NEP89 quenched the two films, and PET-MAD relaxed them, and then, with every mass set to 25 u, melted the middle of the stack at 5000 K, held it at 3200 K for 4.5 ps, cooled it to 1400 K in 9 ps and then to 100 K, and relaxed it. r²SCAN at 500 eV (PAW, Γ point, dipole correction) then relaxed it for up to 12 steps, towards 0.12 eV/Å. Atoms tagged 0 stayed where the potentials put them, and those tagged 2 moved as one body. The undoped stacks' and crystalline oxides' values were calculated beforehand in the DFT code, with the same PAW files. A threshold shift is the vacuum step of a blank, which is the same stack with a layer of HfO₂, less this stack's. The blank's layer has as many cations as this one. What HSE06 adds to the blank is taken from a blank with eight. No cell was tested for whether bonds still join the silica to the hafnia.", "check_against_measurements": "At this dose the method failed its check. With La, Al and Y, mean shifts from the blank were 0.37 V off, where predicting no shift gives 0.29, though the three came out in the measured order. From the stack with no layer, which wasn't the check's zero, they were 0.20 V off. The measured values were interpolated or scaled from other doses, and the other elements and quantities are unchecked at this one. Measured with Al alone, in other stacks: +40 mV for each 10¹⁴/cm² (Suarez-Segovia et al., IEEE Electron Device Letters), and +0.12 V for 0.56 nm of its oxide (Zheng et al., IEEE Transactions on Electron Devices, 2022).", "limits": "There is no silicon channel, gate metal or fixed charge, and the layer was put at the interface by hand. The potentials have no explicit long-range electrostatics. PET-MAD's energies favour large dipoles more than r²SCAN's do, so it probably exaggerates differences between layers. The slab's free faces can set its gap. The melt's height is fixed by an assumed volume for each oxide, which the added thickness mostly repeats.", "note": "This is one small glass. Its step scatters from glass to glass by 0.6 to 1.2 V, depending on the layer, so only the mean of many is a prediction. A state's shares are as the DFT code divides it among the atoms, and another division would give other shares.", "zero_of_the_shifts": "The blank only adds HfO₂ to HfO₂, which should shift nothing, yet its vacuum step lies 0.41 ± 0.05 V from that of the stack with no layer, for an unknown cause. So the zero of these shifts is unsure by about that much, and those from the blank were mostly more negative than the measured ones.", "threshold_shift_of_all_cells_V": {"mean": 0.295, "standard_error": 0.088, "cells": 125, "mean_from_the_stack_with_no_layer": 0.718}, "r2SCAN": {"vacuum_step_hafnia_less_silica_eV": -1.85, "slab_gap_eV": 4.185, "highest_filled_state_shares": {"Si": 0.01, "O": 0.94, "Hf": 0.03, "Al": 0.02}, "lowest_empty_state_shares": {"Si": 0.0, "O": 0.49, "Hf": 0.51, "Al": 0.0}, "threshold_shift_V": 0.053, "largest_force_left_eV_per_angstrom": 0.083, "dopants": {"Al": {"effective_coordination_number": 4.1, "oxygen_bond_angstrom": 1.802, "share_of_its_oxygens_on_Si": 0.44, "share_of_its_oxygens_on_Hf": 0.5}}, "Si_O_Si_bridges": 40, "oxygens_on_one_Si": 17, "O_O_bonds": 0}, "structure_from_the_learned_potentials": {"cell_angstrom": [10.5, 10.5, 30.0], "elements": "Si O Si O O O O Si Si Si O Si Si O O O O O Si O O O Si Si O O Si O O Si Si O Si O O O O O Si O O Si O O O O O Si Si O O O O Si Si O O O O O O Si Si O O O O Si O Si O O O Hf Hf O Hf Hf O Hf Hf O O O O O O O O O Hf Hf Hf O O O O O O O Hf Hf Hf Hf O O O O Hf O O O Hf O O Hf O O O O O Hf O O O O O Hf O O O O Hf O Hf Hf Hf Hf O O O O O Hf O O Al Al O O O O Al O O Al Al O Al O O Al Al O Al O O O Al O O O Al Al", "tags": "111110010000110110011101010101100001001110000101001011000001110010111011222111211211211111222111121211121212111112122212112122121112111112111221111111111111111111111111111111", "positions_angstrom": [[5.636, 7.425, 10.916], [0.452, 10.268, 12.233], [1.292, 3.603, 10.81], [2.542, 9.115, 16.318], [7.274, 0.435, 10.08], [4.228, 0.771, 6.185], [3.615, 0.023, 8.539], [10.464, 6.365, 10.359], [8.544, 1.323, 6.3], [1.654, 8.799, 6.805], [7.317, 7.693, 6.282], [6.32, 3.353, 6.337], [7.035, 7.236, 14.904], [7.446, 3.979, 9.729], [10.498, 6.438, 8.726], [6.409, 6.022, 11.005], [8.888, 6.132, 10.615], [3.289, 8.769, 6.636], [4.272, 9.977, 7.154], [6.718, 8.573, 10.8], [6.866, 6.089, 13.78], [7.45, 6.211, 16.183], [1.027, 1.058, 6.016], [5.963, 3.409, 9.288], [3.034, 5.487, 8.202], [5.185, 2.69, 10.542], [7.544, 6.204, 6.924], [0.558, 7.735, 11.012], [8.376, 9.32, 8.165], [4.303, 3.112, 11.867], [7.542, 5.601, 9.927], [3.107, 3.1, 7.311], [0.102, 6.146, 7.146], [7.594, 2.522, 5.752], [7.888, 10.376, 5.885], [0.268, 2.409, 11.312], [9.104, 5.886, 6.617], [1.35, 9.315, 8.346], [1.673, 7.86, 16.844], [9.857, 0.22, 9.966], [0.636, 5.064, 11.117], [2.081, 4.222, 7.846], [1.308, 1.248, 7.622], [0.946, 4.78, 6.839], [2.177, 1.953, 5.238], [4.251, 10.225, 14.469], [8.712, 1.345, 7.945], [6.914, 10.062, 11.429], [7.343, 9.203, 6.885], [6.665, 4.953, 6.344], [7.122, 0.641, 14.758], [1.139, 9.95, 5.758], [8.162, 10.153, 12.421], [3.981, 5.868, 9.417], [8.544, 0.18, 9.069], [5.803, 9.532, 7.277], [6.145, 2.661, 7.815], [0.892, 7.412, 6.496], [7.179, 6.339, 8.503], [4.564, 4.913, 15.166], [1.446, 3.593, 9.201], [0.415, 0.818, 11.012], [2.012, 0.276, 8.733], [4.918, 3.121, 5.5], [3.118, 5.798, 10.769], [10.025, 1.533, 5.656], [1.854, 0.716, 10.252], [0.99, 8.715, 12.282], [5.095, 4.744, 9.114], [3.613, 2.255, 6.011], [4.696, 7.336, 9.575], [0.322, 8.031, 13.568], [2.079, 9.592, 22.913], [9.085, 7.921, 24.044], [0.346, 5.484, 22.435], [0.324, 6.267, 20.508], [9.069, 2.598, 21.824], [5.359, 2.558, 17.632], [9.094, 4.495, 22.941], [5.124, 6.229, 16.71], [5.429, 7.624, 20.275], [7.336, 6.676, 24.171], [0.717, 3.839, 18.466], [7.333, 0.948, 21.553], [5.583, 1.529, 23.618], [4.915, 1.753, 15.854], [8.901, 7.337, 18.392], [9.89, 5.191, 14.148], [5.575, 7.698, 15.449], [2.117, 1.692, 19.73], [3.826, 0.193, 23.451], [7.327, 0.193, 23.462], [5.582, 7.929, 24.037], [9.418, 4.99, 17.163], [5.566, 1.772, 19.684], [8.993, 2.689, 16.146], [1.993, 1.167, 16.065], [3.838, 9.115, 24.754], [7.896, 10.12, 17.321], [9.086, 1.525, 23.634], [0.46, 0.207, 19.765], [8.495, 4.49, 15.265], [3.899, 0.127, 19.724], [3.846, 5.488, 22.434], [3.81, 6.297, 20.457], [2.085, 1.529, 23.616], [7.388, 6.524, 20.458], [2.074, 7.022, 22.237], [7.664, 5.706, 18.367], [3.842, 3.566, 21.4], [9.158, 1.728, 19.863], [5.94, 9.592, 19.662], [2.093, 2.597, 21.798], [5.596, 4.502, 22.931], [8.408, 4.242, 19.377], [0.325, 0.191, 23.461], [5.576, 7.021, 22.231], [3.835, 6.674, 24.174], [7.378, 1.894, 17.806], [0.331, 9.111, 24.762], [2.108, 9.643, 19.182], [7.365, 0.538, 19.408], [7.325, 9.114, 24.762], [6.19, 4.47, 17.508], [2.095, 4.499, 22.932], [0.336, 6.67, 24.18], [7.301, 3.534, 21.523], [7.351, 5.485, 22.433], [0.338, 3.548, 21.44], [7.0, 3.535, 14.396], [4.741, 2.222, 13.1], [5.584, 9.594, 22.902], [2.082, 2.54, 17.707], [9.057, 9.618, 19.484], [9.368, 3.008, 18.187], [9.383, 7.659, 20.379], [5.561, 2.561, 21.799], [2.082, 7.924, 24.042], [2.317, 5.93, 13.764], [3.705, 3.511, 18.044], [0.403, 1.009, 21.625], [9.088, 7.018, 22.236], [9.079, 9.588, 22.916], [2.094, 7.68, 20.22], [0.804, 6.724, 15.953], [5.518, 10.272, 12.262], [3.512, 6.093, 12.411], [5.458, 1.122, 14.265], [2.591, 8.827, 12.432], [4.654, 4.65, 12.516], [3.189, 6.63, 16.545], [1.462, 6.987, 18.282], [2.841, 5.286, 15.367], [8.095, 8.382, 14.678], [0.228, 9.017, 17.071], [0.706, 5.338, 17.341], [0.528, 0.17, 16.321], [0.159, 1.145, 17.848], [3.518, 0.171, 16.077], [3.801, 8.784, 20.65], [3.854, 1.012, 21.602], [5.806, 4.658, 13.89], [9.075, 8.942, 17.725], [1.757, 4.261, 16.276], [8.113, 1.065, 16.2], [3.975, 0.676, 17.795], [9.589, 0.235, 15.279], [2.709, 3.236, 11.553], [0.556, 6.455, 14.189], [4.716, 7.53, 12.322], [0.469, 8.825, 20.797], [5.847, 6.952, 18.425], [8.4, 10.004, 14.12], [4.188, 9.28, 12.951]]}, "structure_after_r2SCAN": {"cell_angstrom": [10.5, 10.5, 30.0], "elements": "Si O Si O O O O Si Si Si O Si Si O O O O O Si O O O Si Si O O Si O O Si Si O Si O O O O O Si O O Si O O O O O Si Si O O O O Si Si O O O O O O Si Si O O O O Si O Si O O O Hf Hf O Hf Hf O Hf Hf O O O O O O O O O Hf Hf Hf O O O O O O O Hf Hf Hf Hf O O O O Hf O O O Hf O O Hf O O O O O Hf O O O O O Hf O O O O Hf O Hf Hf Hf Hf O O O O O Hf O O Al Al O O O O Al O O Al Al O Al O O Al Al O Al O O O Al O O O Al Al", "tags": "111110010000110110011101010101100001001110000101001011000001110010111011222111211211211111222111121211121212111112122212112122121112111112111221111111111111111111111111111111", "positions_angstrom": [[5.638, 7.409, 10.867], [0.46, 10.224, 12.233], [1.264, 3.574, 10.794], [2.554, 8.913, 16.224], [7.256, 0.453, 10.047], [4.228, 0.771, 6.185], [3.615, 0.023, 8.539], [10.455, 6.343, 10.348], [8.544, 1.323, 6.3], [1.654, 8.799, 6.805], [7.317, 7.693, 6.282], [6.32, 3.353, 6.337], [7.037, 7.02, 14.758], [7.432, 3.96, 9.736], [10.498, 6.438, 8.726], [6.413, 6.021, 10.988], [8.883, 6.104, 10.611], [3.289, 8.769, 6.636], [4.272, 9.977, 7.154], [6.696, 8.572, 10.729], [6.864, 5.815, 13.699], [7.464, 6.035, 16.066], [1.027, 1.058, 6.016], [5.956, 3.385, 9.286], [3.034, 5.487, 8.202], [5.172, 2.612, 10.501], [7.544, 6.204, 6.924], [0.538, 7.721, 10.979], [8.376, 9.32, 8.165], [4.276, 3.036, 11.81], [7.539, 5.583, 9.918], [3.107, 3.1, 7.311], [0.102, 6.146, 7.146], [7.594, 2.522, 5.752], [7.888, 10.376, 5.885], [0.244, 2.382, 11.315], [9.104, 5.886, 6.617], [1.35, 9.315, 8.346], [1.697, 7.646, 16.74], [9.846, 0.197, 9.976], [0.63, 5.044, 11.114], [2.081, 4.222, 7.846], [1.308, 1.248, 7.622], [0.946, 4.78, 6.839], [2.177, 1.953, 5.238], [4.246, 10.102, 14.39], [8.712, 1.345, 7.945], [6.906, 10.047, 11.372], [7.343, 9.203, 6.885], [6.665, 4.953, 6.344], [7.085, 0.43, 14.699], [1.139, 9.95, 5.758], [8.171, 10.1, 12.34], [3.975, 5.855, 9.414], [8.544, 0.18, 9.069], [5.803, 9.532, 7.277], [6.145, 2.661, 7.815], [0.892, 7.412, 6.496], [7.179, 6.339, 8.503], [4.542, 4.699, 15.074], [1.428, 3.584, 9.188], [0.408, 0.789, 11.019], [2.012, 0.276, 8.733], [4.918, 3.121, 5.5], [3.106, 5.795, 10.757], [10.025, 1.533, 5.656], [1.843, 0.707, 10.253], [1.0, 8.668, 12.25], [5.083, 4.719, 9.139], [3.613, 2.255, 6.011], [4.687, 7.324, 9.54], [0.378, 7.936, 13.536], [2.092, 9.28, 22.785], [9.098, 7.608, 23.915], [0.359, 5.172, 22.306], [0.337, 5.984, 20.385], [9.086, 2.288, 21.706], [5.371, 2.373, 17.54], [9.107, 4.182, 22.812], [5.146, 6.043, 16.568], [5.439, 7.351, 20.163], [7.348, 6.364, 24.043], [0.721, 3.607, 18.35], [7.351, 0.627, 21.431], [5.596, 1.216, 23.489], [4.893, 1.612, 15.773], [8.92, 7.092, 18.284], [9.883, 5.062, 14.055], [5.582, 7.503, 15.302], [2.1, 1.442, 19.625], [3.839, -0.119, 23.322], [7.34, -0.12, 23.333], [5.595, 7.617, 23.908], [9.422, 4.767, 17.04], [5.584, 1.513, 19.581], [8.983, 2.476, 16.044], [1.976, 0.959, 15.95], [3.85, 8.803, 24.625], [7.922, 9.883, 17.231], [9.098, 1.212, 23.505], [0.486, -0.06, 19.632], [8.496, 4.296, 15.144], [3.94, -0.15, 19.602], [3.859, 5.175, 22.305], [3.829, 6.012, 20.338], [2.097, 1.216, 23.487], [7.395, 6.253, 20.335], [2.087, 6.71, 22.108], [7.657, 5.475, 18.255], [3.856, 3.262, 21.286], [9.156, 1.476, 19.738], [5.939, 9.333, 19.533], [2.102, 2.294, 21.671], [5.609, 4.189, 22.802], [8.364, 3.98, 19.236], [0.338, -0.122, 23.332], [5.589, 6.709, 22.102], [3.848, 6.362, 24.046], [7.363, 1.645, 17.688], [0.344, 8.798, 24.633], [2.143, 9.381, 19.076], [7.382, 0.271, 19.27], [7.338, 8.801, 24.634], [6.204, 4.258, 17.351], [2.108, 4.186, 22.804], [0.349, 6.358, 24.052], [7.318, 3.224, 21.407], [7.363, 5.173, 22.305], [0.35, 3.25, 21.319], [6.998, 3.294, 14.33], [4.718, 2.175, 13.073], [5.597, 9.281, 22.773], [2.104, 2.326, 17.599], [9.066, 9.358, 19.392], [9.378, 2.776, 18.066], [9.411, 7.386, 20.271], [5.579, 2.256, 21.676], [2.094, 7.612, 23.914], [2.332, 5.806, 13.687], [3.71, 3.287, 18.01], [0.397, 0.708, 21.504], [9.101, 6.705, 22.107], [9.092, 9.276, 22.788], [2.119, 7.405, 20.106], [0.827, 6.508, 15.849], [5.517, 10.255, 12.223], [3.558, 6.022, 12.384], [5.451, 1.0, 14.181], [2.6, 8.786, 12.351], [4.667, 4.564, 12.425], [3.206, 6.449, 16.448], [1.472, 6.758, 18.174], [2.83, 5.107, 15.274], [8.072, 8.171, 14.462], [0.24, 8.794, 16.974], [0.703, 5.112, 17.228], [0.519, -0.05, 16.207], [0.16, 0.908, 17.734], [3.5, -0.018, 15.981], [3.819, 8.508, 20.541], [3.859, 0.708, 21.477], [5.784, 4.392, 13.816], [9.093, 8.699, 17.636], [1.781, 4.052, 16.181], [8.104, 0.85, 16.111], [3.946, 0.475, 17.69], [9.564, 0.015, 15.189], [2.687, 3.185, 11.513], [0.562, 6.318, 14.078], [4.738, 7.49, 12.29], [0.493, 8.552, 20.672], [5.831, 6.711, 18.311], [8.37, 9.828, 14.023], [4.195, 9.208, 12.866]]}, "run_times": ["melt and quench of 2 cells with the learned potential PET-MAD, 64 runs (174 atoms): 3,056 to 6,190 s each on 4 vCPUs (AMD EPYC).", "r²SCAN relaxation, 128 runs (174 atoms): 103 to 1,002 s each on 16 vCPUs (AMD EPYC, Intel Xeon).", "HSE06 single point, 4 runs (174 atoms): 357 to 930 s each on 16 vCPUs (AMD EPYC, Intel Xeon)."]}